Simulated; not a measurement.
{"formula": "Sr2TlN", "space_group": "Cmcm", "property": "plasma frequency and Fermi velocity", "method": {"name": "r²SCAN+rVV10", "program": "The DFT code and BoltzTraP2 26.3.1", "known_error": "In our tests on 28 metals, its plasma frequencies missed the measured ones by 13% in the median and were mostly too high, most of all in the magnets Fe and FeSn, at 1.7 and 2.6 times the measured."}, "notes": ["BoltzTraP2 interpolated the bands from 1224 irreducible k-points. The sums over the Fermi surface are at 300 K, without spin–orbit coupling. The plasma frequency is Drude's, unscreened. All electrons are taken to have one mean free path λ, which isn't calculated. Correlations that make electrons heavier are left out."], "values": {"plasma_frequency_eV": 2.73, "rms_fermi_velocity_1e5_m_per_s": 4.33, "resistivity_times_mean_free_path_1e-16_ohm_m2": 30.8, "lowest_plasma_frequency_eV": 0.83, "highest_plasma_frequency_eV": 3.91, "resistivity_times_mean_free_path_along_best_axis_1e-16_ohm_m2": 16.2, "resistivity_times_mean_free_path_along_worst_axis_1e-16_ohm_m2": 228}, "structure": {"cell": {"a": 3.689, "b": 20.952, "c": 5.314}, "sites": [["Sr", "4c", 0, 0.1155, 0.25], ["Sr", "4c", 0, 0.283, 0.25], ["Tl", "4c", 0, 0.4604, 0.25], ["N", "4c", 0, 0.6977, 0.25]], "relaxed_in": "r²SCAN+rVV10", "starting_structure": "a calculated one from the Alexandria database"}, "ground_state": {"method": "r²SCAN+rVV10", "program": "dft", "energy_above_hull_meV_per_atom": 0, "magnetic_order": "none"}, "notes_on_the_results": {"notes": ["The plasma frequency is 3.91 eV along a, 2.53 along c and 0.83 along b, with a root mean square of 2.73. On their own k-mesh, these sums have 0.39 states per eV and atom at the Fermi level.", "The resistivity times λ is 16.2 × 10⁻¹⁶ Ω m² along a, 32.0 along c and 228 along b, with a harmonic mean of 30.8.", "The remaining notes are on the crystal's structure and ground state.", "Spin–orbit coupling takes the ground state's density of states at the Fermi level from 0.40 to 0.29 per eV per atom."]}, "run_times": {"this_property": ["r²SCAN+rVV10 single point with band energies, 7 runs (8 atoms, 288 k-points): from 10 s (bands at 81 k-points) to 25 s (bands at 1,224 k-points) on 16 vCPUs (Intel Xeon), summing to 96 s.", "BoltzTraP2, band interpolation and Boltzmann transport, 4 runs (8 atoms, 4 bands): from 3 s (81 irreducible k-points) to 14 s (1,224 irreducible k-points) on 4 vCPUs (Intel Xeon), summing to 28 s.", "Together these used 27 vCPU-minutes."]}}